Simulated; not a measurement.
{"formula": "RhCu5Zn6", "space_group": "Cmmm", "property": "optical response and colour of a metal", "method": {"name": "r²SCAN", "program": "dft", "known_error": "In our tests on 21 metals, its reflectance near 633 nm missed the measured one by 4 percentage points in the median, but by 19 to 28 in copper, TiN and AuAl₂, and in an earlier test by 38 in VN."}, "notes": ["The spectrum is that of independent particles, without local fields or spin–orbit coupling. The free electrons' damping isn't calculated, but taken as 0.1 eV. The transitions between bands are smeared by 0.1 eV, and their lifetimes, which would smooth peaks and dips, are left out.", "A reflectance is a flat surface's at normal incidence, and the colour is that of its mirror reflection in daylight. They and ε are means over polarisations. The film is free-standing and has that mean ε, and the sunlight is AM1.5G. The sphere is far smaller than the wavelength, and a value for a range is a mean over photon energy.", "r²SCAN puts the filled d bands of Cu too high, so any transitions from them begin too low, in a true metal by some tenths of an eV.", "The lowest plasmon is taken as the first energy at which ε₁ rises through zero with an ε₂ under 2, or under 5 if that zero is sharp. The strongest peak of energy loss can lie far higher. Over 8 eV ε₁ often grazes zero, so the plasmon can be many eV wide, and another zero could have counted. Its energy hasn't been tested against measurement."], "values": {"unscreened_plasma_energy_of_free_electrons_eV": 6.34, "least_unscreened_plasma_energy_over_polarisations_eV": 5.75, "polarisation_of_plasmon_and_onset": "along a", "lowest_plasmon_eV": 13.23, "interband_onset_eV": null, "reflectance_percent": {"450 nm": 50, "550 nm": 64, "633 nm": 74, "650 nm": 76}, "permittivity_at_633_nm": {"ε1": -13, "ε2": 9.4}, "interband_ε2": {"0.5 eV": 127, "0.75 eV": 66, "1 eV": 43, "1.25 eV": 22, "1.5 eV": 13, "2 eV": 8.8, "3 eV": 10, "5 eV": 7.4}, "plasmonic_quality_−ε1/ε2_at_633_nm": 1.4, "colour_CIELAB": {"L*": 84, "a*": 4, "b*": 13, "C*": 14}, "sunlight_absorbed_by_an_opaque_piece_percent": 25, "daylight_through_a_10_nm_film_percent": 39, "width_of_hyperbolic_range_eV": 0.0, "absorption_of_a_small_sphere_in_water_um2_per_um3": {"400 to 700 nm": 23, "700 to 1350 nm": 2.2}, "mean_interband_ε2_from_800_to_2500_nm": 46}, "structure": {"cell": {"a": 3.773, "b": 11.481, "c": 7.007}, "sites": [["Rh", "2a", 0, 0, 0], ["Cu", "2d", 0, 0, 0.5], ["Cu", "4i", 0, 0.329, 0], ["Cu", "4j", 0, 0.3302, 0.5], ["Zn", "4l", 0, 0.5, 0.2532], ["Zn", "8n", 0, 0.166, 0.2515]], "relaxed_in": "r²SCAN", "starting_structure": "a calculated one from the Alexandria database"}, "ground_state": {"method": "r²SCAN", "program": "dft", "energy_above_hull_meV_per_atom": 28, "magnetic_order": "none"}, "notes_on_the_results": {"notes": ["The free electrons' plasma energy is 6.34 eV (6.8 along a, 5.7 along b and 6.4 along c). The plasmon is given for light polarised along a, where the crystal conducts best. With the transitions between bands, the lowest plasmon lies at 13.23 eV, where that polarisation's ε₁ rises through zero and ε₂, with the free electrons' part, is 1.4.", "Up to 8 eV, the mean ε₂ of the transitions between bands has a local peak of 10 at 3.0 eV. For light polarised along a, the ε₂ of the transitions between bands is already over 1 at 0.3 eV, the lowest energy that is looked at, so no onset is given. A clear window, in which it stays under 1 just above the plasmon, is looked for only where the plasmon lies under 5 eV.", "At 633 nm, by axis, ε is −10 + 9.4i along a, −12 + 9.5i along b and −18 + 9.4i along c. Depending on the polarisation, it reflects 69% along a, 73% along b and 81% along c, a contrast of 12 points.", "The absorption of a small sphere of it in water has no strong, clear peak between 0.5 and 5 eV, but rises to 72 μm² per μm³ by 5 eV. The sphere's plasmon needs ε₁ near −3.5 and a small ε₂."]}, "run_times": {"this_property": ["r²SCAN single point with independent-particle optics (12 atoms, 384 k-points, 149 bands, k·p interpolation between the k-points): 3.1 min on 4 vCPUs (AMD EPYC)."]}}